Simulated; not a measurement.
{"fragment": "C2H2", "formula": "C2H2", "covered_by": "O*, 20 in the cell, or 13.7 a nm²", "face": "θ-CuAl₂(001)", "about": "Part of a network of reactions for the thermal atomic layer deposition of CuAl2 on itself. The slab was cut from the crystal at rev-vdW-DF2's lattice (a = 6.044, c = 4.870 Å), and is 7.1 Å thick, with its lowest 55% of atoms held and Al outermost. In rev-vdW-DF2 it had the lowest surface energy of 29 endings of 9 low-index faces that aren't polar, each in its smallest cell, at chemical potentials midway between those of the film's equilibria with its two neighbouring solids. In rev-vdW-DF2's tests of this slab with Cl, CO and an adatom, a finer k-mesh than the energies' moved an energy of adsorption by up to 0.07 eV (5.8%), a wider cell (where the site was the same) by 0.02 eV (1.8%), and more held layers by 0.10 eV (8.0%), where the percentages are of those energies' mean size. The film is taken to be this form of the crystal, though it may grow in another, or be amorphous.", "method": "Plane-wave PAW DFT in our DFT code. rev-vdW-DF2 made the structures and vibrations, from starts that learned potentials proposed, and r²SCAN+rVV10, optB88-vdW and RPBE are single points on those structures. optB88-vdW is close kin to rev-vdW-DF2, so their agreement shows little. RPBE has no dispersion, so it binds large fragments too weakly, to the slab and to each other. A star marks what is adsorbed. Energies are electronic, with no zero-point energy unless they say so. PET-MAD ran with D3 dispersion. The slab is Al64Cu24, with its lowest 48 atoms held, in a cell of 1.46 nm² by 25 Å, with a dipole correction. Its k-mesh is 3×3 for structures and 3×3 for energies, which are extrapolated from a Gaussian smearing of 0.2 eV. Each energy had a search for lower electronic states. rev-vdW-DF2's also tested for a magnet, and the other methods have spin only where it found one. In a bond or a structure the slab's atoms are marked (s) and the layer's (l), and z is from the slab's highest atom under the layer alone. Atoms count as bonded within 1.22 times the sum of their covalent radii plus 0.1 Å, and hollows of different stacking aren't told apart. Wavenumbers are with the slab held still, so by the reduced mass the stretch of a bond to one of its atoms is too low, by up to about half where that atom is much the lighter. The layer is held still too, so the stretch of a heavy atom's bond to one of its light atoms can be several times too low. The layer's copies are spectators, and whatever the equation names is added to them. Every structure has that same count, which stay whole on the slab but are arranged anew, and its energy is taken against the layer alone, as its own search arranged it, which needn't be the lowest way. What is added can squeeze the spectators into the rest of a small cell, which can cost more than on a wide face at this coverage. Only a metal atom that is added, bare or in a complex, may bond to spectators, and not if one of its ligands is their like. Any other bond to one counts as another species, and so as another step. Whether such a layer would form, or last at a process's temperature, isn't tested here.", "the_layer_alone_in_rev-vdW-DF2": {"copies_by_their_bonds": {"O to 3 Al": 12, "O to 2 Al and 1 Cu": 6, "O to 2 Al": 2}, "copies_under_a_slab_atom": 3, "it_rebuilds_the_face": "It moves atoms of the slab by up to about 1.8 Å."}, "known_errors": ["Against 9 binding energies of H, O and small molecules on Ru, Rh and Ir, derived from measurements, the mean absolute error was 0.33 eV (29% of the mean size) in rev-vdW-DF2, 0.49 (43%) in r²SCAN+rVV10, 0.33 (29%) in optB88-vdW and 0.29 (25%) in RPBE. In rev-vdW-DF2, all of them were too strong. RPBE's error is mostly that of NH₃ and two alkanes, which it binds too weakly or not at all. In rev-vdW-DF2, 7 differences between them of over 0.2 eV (0.61 on average) were 25% off, and 100% had the right sign. So rev-vdW-DF2 missed our pass mark (0.2 eV and 25%, with differences under 50% off and 85% right in sign). Trends between faces are barely tested. No measured case had a halogen, a precursor or a large ligand, or was on Mo or a compound.", "That check is of clean faces. Among spectators only two values were checked, water's binding among O on Ru and CO's barrier to burning among O on Rh (with 0.44 of a layer, against the measured 0.5), and the mean absolute error was 0.18 eV (20% of the mean size) in rev-vdW-DF2, 0.33 (37%) in r²SCAN+rVV10, 0.18 (21%) in optB88-vdW and 0.27 (30%) in RPBE. These are too few for a pass.", "A lower arrangement may exist. A fragment that is no step's reactant has seldom had such a start.", "Of 161 random states and tops on covered faces, a search twice as long from another seed found one lower by over 0.1 eV for 29 (18%), by 1.12 eV at most, and only a higher one for 25. It found one for 1 of the 2 that had none.", "In 14 random cases with no spin in the narrower cells, VASP's r²SCAN+rVV10 gave the saddles' heights over their two ends within 0.008 eV of this program's on average (1.0% of their mean size), and 0.04 eV at worst."], "search": "The learned potential PET-MAD relaxed 64 starts, and then 32 changes to the lowest. Some were set aside, as two spectators came within bonding distance (10 starts); it bonded to a spectator (3 starts). Another learned potential relaxed the lowest again. DFT relaxed 6 of the proposed structures. The given state is from one that was taken from the path of a step.", "reaction": "C2H2(g) → C2H2*", "its_energy_eV": {"covered": {"rev-vdW-DF2": -1.43, "r²SCAN+rVV10": -1.78, "optB88-vdW": -1.41, "RPBE": -0.33, "range": "1.45 eV, 117% of their mean size (0.37 eV without RPBE)", "signs": "agree"}, "clean": {"rev-vdW-DF2": -2.22, "r²SCAN+rVV10": -2.47, "optB88-vdW": -2.25, "RPBE": -1.73}}, "rise_from_the_clean_face_eV": {"rev-vdW-DF2": 0.79, "r²SCAN+rVV10": 0.69, "optB88-vdW": 0.84, "RPBE": 1.4, "range": "0.71 eV, 76% of their mean size (0.15 eV without RPBE)", "signs": "agree"}, "in_rev-vdW-DF2": {"bonded": "C to 2 Al (×2)", "bonded_on_the_clean_face": "C to 2 Al (×2)", "bonds_to_the_slab_Å": {"C1–Al(s)": [2.08, 2.43], "C3–Al(s)": [2.02, 2.16]}, "own_bonds_Å": {"C1–H2": 1.11, "C1–C3": 1.38, "C3–H4": 1.1}, "bader_charge_e": -1.52, "bader_charges_e": {"C1": -0.64, "H2": 0.03, "C3": -0.92, "H4": 0.02}, "work_function_eV": {"the_layer_alone": 4.5, "with_it": 4.23}, "wavenumbers_cm-1": "234 283 353 390 556 648 1030 1080 1260 1353 2890 2973", "to_the_nearest_spectators_Å": ["C1–O(l) 2.70", "C3–O(l) 2.71", "C3–O(l) 2.98"], "structure_Å": "C1 0.00 0.00 0.54; H2 -0.16 0.69 1.40; C3 0.00 -1.35 0.84; H4 -0.15 -1.63 1.90; Al(s) -1.72 -1.39 -0.47; Al(s) 0.27 1.17 -1.16; Al(s) 0.94 -2.37 -0.63; O(l) -2.57 0.09 -0.26; O(l) -0.47 -1.86 -1.78; O(l) 2.36 -1.36 -0.98"}, "doubts": ["Some of these results are doubtful; see the notes after them."], "notes_on_the_results": {"doubts": ["C2H2*, with the layer, moves an atom of the slab by about 1.77 Å, so it doesn't simply lie on the face as that was cut.", "In rev-vdW-DF2 1 of 6 starts of C2H2* didn't stay as they were. The lowest of those moved an atom of the surface by 2.4 Å, 0.48 eV above the given state."]}, "run_times": ["a search for a fragment's layers with the learned potential PET-MAD (120 atoms): 2,505 s on 16 vCPUs (AMD EPYC).", "anneals by molecular dynamics, and relaxations with a learned potential, and not DFT (108 atoms): 103 s on one shared H100.", "relaxations with a learned potential, and not DFT, 2 runs (108 to 112 atoms): 1 to 2 s each on one shared H100.", "rev-vdW-DF2 relaxation of a slab in our DFT code, 11 runs (108 to 112 atoms): 88 to 441 s each on 16 vCPUs (AMD EPYC, Intel Xeon).", "rev-vdW-DF2 single point on a slab in our DFT code, with a search for lower electronic states, 6 runs (108 to 112 atoms): 48 to 448 s each on 16 vCPUs (AMD EPYC, Intel Xeon).", "a search for a fragment's poses with the learned potential PET-MAD (92 atoms): 140 s on 16 vCPUs (AMD EPYC).", "a search for a fragment's poses among spectators with the learned potential PET-MAD (112 atoms): 953 s on 16 vCPUs (Intel Xeon).", "r²SCAN+rVV10 single point on a slab in our DFT code, with a search for lower electronic states, 3 runs (108 to 112 atoms): 164 to 365 s each on 16 vCPUs (AMD EPYC, Intel Xeon).", "optB88-vdW single point on a slab in our DFT code, with a search for lower electronic states, 3 runs (108 to 112 atoms): 57 to 69 s each on 16 vCPUs (AMD EPYC).", "RPBE single point on a slab in our DFT code, with a search for lower electronic states, 3 runs (108 to 112 atoms): 76 to 139 s each on 16 vCPUs (Intel Xeon).", "rev-vdW-DF2 force constants of an adsorbate by finite differences in our DFT code (112 atoms): 555 s on 16 vCPUs (AMD EPYC)."]}